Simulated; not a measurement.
{"formula": "Am3SbO3", "space_group": "C2/m", "property": "Bader charges", "method": {"name": "r²SCAN, with Bader's analysis of the density", "program": "our DFT code", "known_error": "In our tests on over 100 crystals, our DFT code's and VASP's mean charges of an element differed by 0.01 e in the median, and by about 0.3 e at most, in perchlorates, where our DFT code's match a calculation with all the electrons."}, "notes": ["Sites are numbered by element in the order of the structure's list, and are given only where an element's atoms differ by 0.05 e or more.", "A Bader charge is not an oxidation state: in a salt it's usually smaller, and in an alloy it also counts how the atoms share the space.", "Our own script averages the atoms' charges, and gives any maximum of the density on a bond between two like atoms of a non-metal or metalloid to those atoms.", "Electrons between the atoms, as in an electride, count as an atom's unless the density has a maximum there.", "The values leave out spin–orbit coupling.", "The remaining notes are on the crystal's structure and ground state.", "Nearly all the compounds of Am from which the hull is built are copies of like elements' compounds, so a missing competing phase is likelier than usual.", "A partly filled 5f shell has several states in r²SCAN, and a calculation can end in one that is up to 0.1 eV per atom above the lowest, with another gap and another ranking of the magnetic orders. In our tests, r²SCAN's volumes for metals with moments on americium ran from 4 to 15% too large. In our tests against measurement, r²SCAN bound trivalent americium too weakly, by about 0.8 eV for each Am atom, and tetravalent by 0.4. So it can make americium divalent where it really isn't.", "The ground state's moments on americium are the spins alone, without the orbital moments that spin–orbit coupling brings. In trivalent americium, the usual kind, the orbital moment cancels the spin, so americium may really have no moment.", "DFT can miss strong correlation in the 5f bands of americium, so the real states at the Fermi level may be quite different.", "Without a U, r²SCAN can turn an insulating oxide or halide with moments into a metal.", "r²SCAN can give a metal moments that are too large, or that the real one lacks, and can choose the wrong order."], "structure": {"cell": {"a": 13.753, "b": 3.867, "c": 12.179, "beta": 119.07}, "sites": [["Am", "4i", 0.1196, 0, 0.4396], ["Am", "4i", 0.1277, 0, 0.8999], ["Am", "4i", 0.343, 0, 0.7946], ["Sb", "4i", 0.383, 0, 0.3246], ["O", "4i", 0.0622, 0, 0.1987], ["O", "4i", 0.3076, 0, 0.5944], ["O", "4i", 0.3293, 0, 0.9794]], "relaxed_in": "r²SCAN", "starting_structure": "a guess, made by putting other elements into another crystal's structure, with its cell estimated from like compounds, by learned potentials and a fit to DFT's volumes"}, "values": {"mean_charges_e": {"Am": 1.74, "Sb": -1.22, "O": -1.33}, "charges_of_unlike_sites_e": {"Am1": 1.71, "Am2": 1.73, "Am3": 1.79, "O1": -1.35, "O2": -1.3, "O3": -1.36}, "mean_basin_volumes_Å3": {"Am": 20.5, "Sb": 37.8, "O": 14.1}}, "ground_state": {"method": "r²SCAN", "program": "our DFT code", "energy_above_hull_meV_per_atom": 0, "magnetic_order": "ferromagnetic"}, "run_times": {"this_property": ["Our DFT code, r²SCAN single point with Bader charges (14 atoms, 384 k-points, spin-polarised): 2.4 min on 16 vCPUs (Intel Xeon)."]}}